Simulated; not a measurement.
{"material": "amorphous SiO₂/largely crystalline HfO₂ with an oxide layer of 75% Ta and 25% Ce", "family": "dipole layers between amorphous silica and largely crystalline hafnia", "design": {"dopant": "Ce", "codopant": "Ta", "share": 75}, "added_cations_1e14_per_cm2": {"Ce": 1.81, "Ta": 5.44}, "method": "Learned potentials made this structure. NEP89 quenched the two films, and PET-MAD relaxed them, and then, with every mass set to 25 u, melted the middle of the stack at 5000 K, held it at 3200 K for 4.5 ps, cooled it to 1400 K in 9 ps and then to 100 K, and relaxed it. r²SCAN at 500 eV (PAW, Γ point, dipole correction) then relaxed it for up to 12 steps, towards 0.12 eV/Å. Atoms tagged 0 stayed where the potentials put them, and those tagged 2 moved as one body. The undoped stacks' and crystalline oxides' values were calculated beforehand in the DFT code, with the same PAW files. A threshold shift is the vacuum step of a blank, which is the same stack with a layer of HfO₂, less this stack's.", "check_against_measurements": "This method missed its check: for six elements, differences between mean shifts were 0.32 V off, where 0.25 was allowed and predicting no change gives 0.44. That supports a large change's direction, and not its size. The other quantities are unchecked. No measured shift was compared for Ce.", "limits": "There is no silicon channel, gate metal or fixed charge, and the layer was put at the interface by hand. The potentials have no explicit long-range electrostatics. PET-MAD's energies favour large dipoles more than r²SCAN's do, so it probably exaggerates differences between layers. The slab's free faces can set its gap. The melt's height is fixed by an assumed volume for each oxide, which the added thickness mostly repeats.", "note": "This is one small glass. Its step scatters from glass to glass by 0.6 to 1.2 V, depending on the layer, so only the mean of many is a prediction. A state's shares are as the DFT code divides it among the atoms, and another division would give other shares.", "zero_of_the_shifts": "The blank only adds HfO₂ to HfO₂, which should shift nothing, yet its vacuum step lies 0.26 ± 0.05 V from that of the stack with no layer, for an unknown cause. So the zero of these shifts is unsure by about that much, and those from the blank were mostly more negative than the measured ones.", "threshold_shift_of_all_cells_V": {"mean": -0.377, "standard_error": 0.063, "cells": 125, "mean_from_the_stack_with_no_layer": -0.113}, "r2SCAN": {"vacuum_step_hafnia_less_silica_eV": -1.385, "slab_gap_eV": 1.769, "highest_filled_state_shares": {"O": 0.96, "Si": 0.01, "Hf": 0.01, "Ce": 0.0, "Ta": 0.02}, "lowest_empty_state_shares": {"O": 0.05, "Si": 0.0, "Hf": 0.0, "Ce": 0.95, "Ta": 0.0}, "threshold_shift_V": 0.282, "largest_force_left_eV_per_angstrom": 0.921, "dopants": {"Ce": {"effective_coordination_number": 4.45, "oxygen_bond_angstrom": 2.196, "share_of_its_oxygens_on_Si": 0.44, "share_of_its_oxygens_on_Hf": 0.22}, "Ta": {"effective_coordination_number": 5.18, "oxygen_bond_angstrom": 1.954, "share_of_its_oxygens_on_Si": 0.21, "share_of_its_oxygens_on_Hf": 0.5}}, "Si_O_Si_bridges": 43, "oxygens_on_one_Si": 10, "O_O_bonds": 0}, "structure_from_the_learned_potentials": {"cell_angstrom": [10.5, 10.5, 30.0], "elements": "O Si O Si O O Si Si O Si O Si O O O O Si O O O O Si Si O O O Si O O O O O Si O O O O Si O O O O Si O O Si Si Si O O O Si O O Si O O O O O O Si Si O O O O O Si Si Si Si O O O O O Hf O Hf O Hf O O O O Hf O O O Hf O O O Hf Hf O O O O O Hf O O O Hf O O O O O Hf Hf Hf Hf Hf Hf O O Hf O O O O Hf Hf O Hf O O Hf O Hf O O O O Hf Hf Hf O O O O O O O O O Ce O Ta Ta O O O O O Ta O Ce O O O Ta Ta Ta O O O O", "tags": "110001111000001110101000011001101010100010010100000011001001111111111100121211121111221212211211111221221222122112122122212212122222111122121211111111111111111111111111111", "positions_angstrom": [[5.172, 9.066, 14.913], [7.726, 2.762, 11.364], [5.775, 4.204, 5.673], [0.482, 7.724, 6.316], [7.397, 4.171, 7.683], [2.96, 3.504, 9.969], [2.376, 8.966, 10.071], [1.708, 3.89, 16.017], [5.363, 10.361, 12.336], [7.151, 4.893, 6.236], [1.87, 5.605, 8.551], [2.647, 4.184, 8.562], [4.549, 8.046, 6.574], [10.038, 4.964, 7.548], [7.197, 2.63, 9.821], [6.495, 3.404, 12.272], [6.294, 6.807, 9.962], [0.224, 9.252, 5.772], [7.716, 7.578, 9.7], [6.677, 8.81, 7.687], [3.802, 9.46, 10.628], [1.114, 0.074, 6.224], [10.056, 5.0, 5.916], [2.691, 8.866, 8.477], [0.391, 0.531, 7.592], [1.755, 4.98, 11.607], [2.289, 3.448, 11.43], [0.072, 7.45, 7.892], [1.223, 1.496, 5.443], [10.31, 5.98, 10.078], [5.726, 0.614, 17.2], [8.544, 4.627, 5.412], [0.486, 0.85, 10.972], [0.797, 4.043, 5.436], [3.416, 3.13, 12.524], [3.434, 2.932, 5.727], [6.554, 9.941, 10.016], [5.918, 7.465, 7.205], [4.088, 4.281, 7.826], [10.306, 6.548, 5.434], [0.006, 8.362, 17.572], [8.363, 1.619, 7.778], [0.286, 5.98, 8.572], [7.658, 5.83, 12.796], [2.669, 10.062, 6.278], [6.357, 5.014, 12.192], [9.507, 0.617, 8.4], [7.537, 9.067, 9.032], [5.611, 6.534, 8.497], [2.092, 7.518, 6.264], [8.942, 9.605, 8.505], [4.738, 3.371, 6.63], [8.928, 3.9, 11.602], [9.844, 1.224, 9.871], [7.131, 2.637, 8.167], [1.788, 3.089, 7.69], [6.293, 5.353, 10.622], [5.706, 2.26, 7.4], [6.842, 6.506, 6.268], [9.277, 4.395, 14.194], [1.415, 10.236, 10.277], [9.124, 5.08, 12.756], [5.354, 9.414, 11.028], [1.723, 7.629, 10.864], [5.585, 7.782, 11.082], [10.321, 0.093, 12.232], [2.084, 4.493, 14.57], [1.197, 2.238, 11.429], [9.416, 3.185, 15.251], [0.848, 6.281, 11.301], [1.808, 2.898, 6.052], [3.081, 8.616, 6.912], [2.614, 7.568, 17.216], [2.105, 8.956, 24.584], [8.143, 2.988, 16.233], [5.605, 8.954, 24.58], [9.083, 5.406, 20.936], [0.449, 1.335, 20.417], [7.362, 8.157, 18.999], [3.856, 2.557, 24.146], [8.453, 7.028, 15.305], [3.759, 1.311, 20.397], [5.544, 0.118, 20.875], [3.834, 5.2, 19.104], [3.858, 4.026, 22.755], [7.358, 4.025, 22.764], [1.975, 4.121, 19.234], [2.114, 6.513, 24.529], [2.353, 10.295, 16.776], [0.355, 4.029, 22.768], [7.355, 2.552, 24.151], [8.047, 9.382, 16.85], [5.644, 5.414, 20.834], [9.105, 6.512, 24.536], [3.935, 6.741, 20.454], [9.133, 4.055, 19.313], [2.125, 0.214, 21.023], [7.535, 9.52, 13.491], [2.089, 7.844, 19.906], [2.109, 3.705, 24.576], [7.359, 1.3, 22.565], [3.818, 1.16, 16.934], [3.864, 6.554, 22.57], [0.348, 1.303, 22.57], [9.986, 9.568, 14.688], [5.608, 5.143, 23.052], [0.353, 9.275, 22.77], [7.358, 6.553, 22.574], [3.766, 2.39, 18.572], [3.854, 9.274, 22.764], [9.103, 3.704, 24.584], [7.388, 6.744, 20.426], [0.431, 6.76, 20.495], [3.857, 7.805, 24.157], [5.658, 9.238, 19.277], [0.355, 7.808, 24.164], [9.105, 5.144, 23.06], [3.696, 10.154, 18.905], [5.607, 1.26, 24.516], [7.356, 7.805, 24.16], [3.854, 1.299, 22.564], [9.12, 0.158, 20.81], [7.358, 9.272, 22.766], [5.607, 6.51, 24.53], [5.674, 4.067, 19.06], [0.354, 2.556, 24.154], [4.1, 6.086, 15.29], [5.606, 10.388, 23.047], [0.358, 6.555, 22.578], [9.103, 8.956, 24.588], [2.104, 10.392, 23.053], [5.603, 3.702, 24.577], [9.065, 9.527, 18.973], [4.756, 1.464, 14.868], [5.914, 6.965, 16.707], [9.361, 7.936, 20.345], [2.104, 1.264, 24.521], [9.104, 10.392, 23.054], [7.293, 1.534, 20.482], [2.108, 5.145, 23.054], [5.605, 7.974, 20.871], [9.102, 1.261, 24.527], [2.194, 2.653, 20.622], [0.274, 5.369, 19.056], [0.602, 10.201, 19.122], [4.603, 7.543, 18.679], [9.745, 1.848, 14.407], [9.259, 0.83, 17.719], [7.269, 0.142, 19.019], [6.214, 7.09, 14.754], [2.11, 5.42, 20.933], [9.359, 8.454, 16.014], [7.604, 1.275, 17.079], [8.039, 1.402, 12.163], [2.701, 2.582, 16.001], [10.262, 6.232, 12.53], [0.146, 3.582, 16.227], [5.538, 2.633, 20.521], [5.87, 0.056, 14.163], [7.446, 0.82, 15.11], [4.077, 3.808, 14.365], [7.404, 5.229, 19.008], [7.332, 2.694, 18.629], [0.339, 2.843, 18.965], [4.155, 6.183, 17.154], [1.997, 9.066, 18.146], [8.959, 0.328, 13.536], [5.124, 4.444, 17.129], [2.265, 4.794, 17.241], [5.21, 5.474, 13.191], [8.985, 2.694, 20.714]]}, "structure_after_r2SCAN": {"cell_angstrom": [10.5, 10.5, 30.0], "elements": "O Si O Si O O Si Si O Si O Si O O O O Si O O O O Si Si O O O Si O O O O O Si O O O O Si O O O O Si O O Si Si Si O O O Si O O Si O O O O O O Si Si O O O O O Si Si Si Si O O O O O Hf O Hf O Hf O O O O Hf O O O Hf O O O Hf Hf O O O O O Hf O O O Hf O O O O O Hf Hf Hf Hf Hf Hf O O Hf O O O O Hf Hf O Hf O O Hf O Hf O O O O Hf Hf Hf O O O O O O O O O Ce O Ta Ta O O O O O Ta O Ce O O O Ta Ta Ta O O O O", "tags": "110001111000001110101000011001101010100010010100000011001001111111111100121211121111221212211211111221221222122112122122212212122222111122121211111111111111111111111111111", "positions_angstrom": [[5.339, 9.185, 15.003], [7.714, 2.756, 11.408], [5.775, 4.204, 5.673], [0.482, 7.724, 6.316], [7.397, 4.171, 7.683], [2.971, 3.536, 9.975], [2.379, 8.957, 10.075], [1.921, 3.907, 16.13], [5.422, 10.27, 12.377], [7.151, 4.893, 6.236], [1.87, 5.605, 8.551], [2.647, 4.184, 8.562], [4.549, 8.046, 6.574], [10.038, 4.964, 7.548], [7.222, 2.626, 9.84], [6.445, 3.412, 12.271], [6.325, 6.801, 9.947], [0.224, 9.252, 5.772], [7.738, 7.577, 9.684], [6.677, 8.81, 7.687], [3.81, 9.429, 10.646], [1.114, 0.074, 6.224], [10.056, 5.0, 5.916], [2.691, 8.866, 8.477], [0.391, 0.531, 7.592], [1.747, 4.999, 11.633], [2.256, 3.463, 11.411], [0.072, 7.45, 7.892], [1.223, 1.496, 5.443], [10.305, 5.956, 10.079], [5.993, 0.952, 17.367], [8.544, 4.627, 5.412], [0.503, 0.857, 10.949], [0.797, 4.043, 5.436], [3.35, 3.064, 12.509], [3.434, 2.932, 5.727], [6.55, 9.931, 10.018], [5.918, 7.465, 7.205], [4.088, 4.281, 7.826], [10.306, 6.548, 5.434], [-0.158, 8.185, 17.532], [8.363, 1.619, 7.778], [0.286, 5.98, 8.572], [7.628, 5.77, 12.916], [2.669, 10.062, 6.278], [6.346, 5.027, 12.187], [9.507, 0.617, 8.4], [7.537, 9.067, 9.032], [5.611, 6.534, 8.497], [2.092, 7.518, 6.264], [8.942, 9.605, 8.505], [4.738, 3.371, 6.63], [8.909, 3.894, 11.694], [9.83, 1.194, 9.878], [7.131, 2.637, 8.167], [1.788, 3.089, 7.69], [6.393, 5.36, 10.621], [5.706, 2.26, 7.4], [6.842, 6.506, 6.268], [9.315, 4.398, 14.326], [1.446, 10.25, 10.265], [9.115, 5.045, 12.865], [5.365, 9.383, 11.033], [1.69, 7.635, 10.868], [5.608, 7.756, 11.077], [10.403, 0.129, 12.256], [2.217, 4.558, 14.687], [1.14, 2.289, 11.358], [9.62, 3.19, 15.374], [0.814, 6.284, 11.321], [1.808, 2.898, 6.052], [3.081, 8.616, 6.912], [2.879, 7.372, 17.472], [2.51, 8.654, 24.781], [8.469, 2.866, 16.46], [6.01, 8.651, 24.777], [9.506, 5.102, 21.14], [0.805, 1.016, 20.606], [7.752, 7.897, 19.148], [4.261, 2.254, 24.343], [8.357, 7.038, 15.293], [4.123, 1.08, 20.612], [5.97, -0.154, 21.117], [4.189, 4.895, 19.304], [4.263, 3.724, 22.952], [7.763, 3.722, 22.961], [2.41, 3.748, 19.423], [2.519, 6.21, 24.725], [2.895, 10.158, 17.092], [0.76, 3.726, 22.964], [7.76, 2.249, 24.347], [7.959, 9.461, 16.805], [6.053, 5.102, 21.011], [9.51, 6.21, 24.732], [4.289, 6.404, 20.684], [9.567, 3.724, 19.513], [2.496, -0.074, 21.19], [7.685, 9.557, 13.535], [2.474, 7.548, 20.148], [2.514, 3.402, 24.773], [7.764, 0.997, 22.761], [4.073, 1.212, 16.919], [4.269, 6.252, 22.766], [0.753, 1.0, 22.766], [10.085, 9.603, 14.772], [6.013, 4.841, 23.249], [0.758, 8.972, 22.967], [7.763, 6.25, 22.77], [3.819, 2.162, 18.705], [4.259, 8.972, 22.96], [9.508, 3.401, 24.781], [7.868, 6.495, 20.628], [0.824, 6.42, 20.685], [4.262, 7.503, 24.353], [6.054, 8.913, 19.568], [0.76, 7.505, 24.36], [9.51, 4.842, 23.256], [4.14, 9.796, 19.292], [6.012, 0.958, 24.713], [7.761, 7.502, 24.357], [4.259, 0.997, 22.761], [9.478, -0.157, 20.938], [7.763, 8.969, 22.962], [6.012, 6.208, 24.726], [6.164, 3.898, 19.258], [0.759, 2.254, 24.351], [4.396, 5.736, 15.472], [6.012, 10.086, 23.244], [0.763, 6.252, 22.775], [9.508, 8.653, 24.785], [2.509, 10.089, 23.25], [6.008, 3.4, 24.773], [9.374, 9.261, 19.074], [4.946, 1.533, 14.899], [5.944, 7.081, 16.775], [9.777, 7.622, 20.47], [2.509, 0.962, 24.717], [9.509, 10.089, 23.25], [7.67, 1.241, 20.653], [2.514, 4.842, 23.251], [6.058, 7.646, 21.099], [9.507, 0.959, 24.724], [2.565, 2.39, 20.919], [0.693, 5.032, 19.244], [0.984, 9.829, 19.238], [4.959, 7.215, 18.926], [9.968, 1.893, 14.464], [9.528, 0.576, 17.926], [7.51, -0.099, 19.152], [6.201, 7.075, 14.822], [2.523, 5.116, 21.138], [9.273, 8.472, 16.018], [7.894, 1.105, 17.184], [8.05, 1.435, 12.266], [2.832, 2.551, 16.031], [10.224, 6.21, 12.55], [0.35, 3.657, 16.342], [5.869, 2.341, 20.588], [6.06, 0.096, 14.152], [7.626, 0.889, 15.132], [4.151, 3.776, 14.271], [7.876, 5.022, 19.201], [7.801, 2.491, 18.894], [0.758, 2.484, 19.145], [4.399, 5.956, 17.4], [2.536, 8.915, 18.482], [9.118, 0.377, 13.617], [5.581, 4.402, 17.394], [2.622, 4.667, 17.384], [5.139, 5.52, 13.091], [9.431, 2.371, 20.922]]}, "run_times": ["melt and quench of 2 cells with the learned potential PET-MAD, 64 runs (171 atoms): 2,213 to 5,624 s each on 4 vCPUs (AMD EPYC, Intel Xeon).", "r²SCAN relaxation, 128 runs (171 atoms): 453 to 12,162 s each on 16 vCPUs (AMD EPYC, Intel Xeon).", "HSE06 single point, 4 runs (171 atoms): 829 to 1,451 s each on 16 vCPUs (Intel Xeon)."]}